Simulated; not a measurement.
{"formula": "Zr", "space_group": "Fm-3m", "property": "Bader charges", "method": {"name": "r²SCAN, with Bader's analysis of the density", "program": "our DFT code", "known_error": "In our tests on over 100 crystals, our DFT code's and VASP's mean charges of an element differed by 0.01 e in the median, and by about 0.3 e at most, in perchlorates, where our DFT code's match a calculation with all the electrons."}, "notes": ["A Bader charge is not an oxidation state: in a salt it's usually smaller, and in an alloy it also counts how the atoms share the space.", "Our own script averages the atoms' charges, and gives any maximum of the density on a bond between two like atoms of a non-metal or metalloid to those atoms.", "Electrons between the atoms, as in an electride, count as an atom's unless the density has a maximum there.", "The remaining notes are on the crystal's structure and ground state.", "A real form can lie above another if it is made at high pressure or temperature. DFT can also misrank two forms, as r²SCAN puts rutile above anatase, and hcp Co above bcc."], "structure": {"cell": {"a": 4.536}, "sites": [["Zr", "4a", 0, 0, 0]], "relaxed_in": "r²SCAN", "starting_structure": "a calculated one from the Alexandria database"}, "values": {"mean_charges_e": {"Zr": 0.03}, "mean_basin_volumes_Å3": {"Zr": 23.2}, "electrons_outside_the_atoms_per_formula_unit": 0.03}, "ground_state": {"method": "r²SCAN", "program": "our DFT code", "energy_above_hull_meV_per_atom": 70, "magnetic_order": "none"}, "notes_on_the_results": {"notes": ["The density has maxima away from the nuclei, whose 0.03 electrons per formula unit belong to no atom.", "The remaining notes are on the crystal's structure and ground state.", "Another structure of this formula, a measured one (COD 9008523) in space group P6_3/mmc, lies 57 meV per atom below the crystal."]}, "run_times": {"this_property": ["Our DFT code, r²SCAN single point with Bader charges (1 atom, 21×21×21 k-mesh): 4 s on 4 vCPUs (AMD EPYC)."]}}